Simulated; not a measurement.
{"material": "amorphous Ti₀.₉Sc₀.₁O₁.₉₅ on monolayer WSe₂", "family": "amorphous insulators on monolayer channels", "design": {"channel": "WSe2", "host": "Ti", "guest": "Sc", "share": 0.1, "nitrogen": 0}, "what": "one cell of amorphous Ti₀.₉Sc₀.₁O₁.₉₅", "formula": "Sc4Ti32O70", "method": "Quenched from the melt with the learned potential PET-MAD, which also gave the vibrations, and relaxed with its cell in r²SCAN (our DFT code). The gap with vibrations is from one snapshot, so its difference from the gap at rest is noisy. A gap is at Γ. It passes over one filled level for every 20 anions, and up to as many empty ones that are spread over fewer than ten atoms. Our DFT code is version 0.2.0, and VASP is version 6.6.1, in our patched build r10. PET-MAD gives forces in two ways, as the gradient of its energy and by a quicker direct prediction, which needn't agree with it. This cell was quenched with the gradient, and the glasses in the method's own check against measurements with the direct forces. The optical permittivity is from r²SCAN in VASP.", "check_against_measurements": {"summary": "This method failed its check, against 20 barriers for holes by photoemission on MoS₂ and WS₂ of one or more layers. A change of insulator was 1.31 eV off (root mean square), where 0.5 was allowed and predicting no change gives 1.28. The values were 1.0 eV off, and the worst, one each of TiO₂ and ZnO, 2.5 eV. Three changes of channel on silica were 0.95 eV off, against 0.57. Six conduction edges by internal photoemission were from 0.4 eV too low to 1.4 eV too high. These figures are from before hydrogen was tethered to the anions in the melt. The channel's gap, which the barrier for electrons subtracts, is unchecked, as are the density, the permittivity and the bonds.", "properties": {}}, "caveats": ["By our own rule, a cell is partly crystallised if its cations' strongest Bragg peak is over half a perfect crystal's. Glassy ones have 0.15 to 0.4 of it, and some lie between.", "The hybrid's gaps of these glasses can miss those of real films by about 2 eV either way. Silica's is 9.9 eV against a measured 8.9 (Afanas'ev and Stesmans, 2000)."], "quench_ps": 14.7, "partly_crystallised": false, "density_g_cm3": 3.361, "optical_permittivity_zz": 4.636, "gap_ev": {"r2scan": 3.325, "hse06": 4.53, "dielectric_dependent_pbe0": 4.966, "dielectric_dependent_pbe0_with_vibrations": 4.701}, "cations": {"Sc": {"anions_around": 5.75, "median_bond_angstrom": 2.118}, "Ti": {"anions_around": 5.25, "median_bond_angstrom": 1.91}}, "largest_force_left_ev_angstrom": 0.049, "structure_from_learned_potential": {"lattice_angstrom": [[11.239, 0.0, 0.0], [0.0, 11.239, 0.0], [0.0, 0.0, 11.239]], "sites_fractional": [["Ti", 0.9432, 0.6142, 0.4371], ["O", 0.7334, 0.7857, 0.7431], ["O", 0.8273, 0.705, 0.5192], ["Ti", 0.0418, 0.6233, 0.766], ["O", 0.088, 0.2278, 0.1572], ["O", 0.5529, 0.0666, 0.0718], ["O", 0.2247, 0.4129, 0.0792], ["Ti", 0.1782, 0.3722, 0.725], ["O", 0.4445, 0.472, 0.1832], ["O", 0.4542, 0.1219, 0.5215], ["O", 0.957, 0.0037, 0.0413], ["O", 0.1511, 0.7237, 0.6718], ["O", 0.8319, 0.7973, 0.9926], ["O", 0.0684, 0.7103, 0.3976], ["Ti", 0.5482, 0.0494, 0.8864], ["Sc", 0.8651, 0.3362, 0.623], ["Ti", 0.4565, 0.7891, 0.9734], ["O", 0.1399, 0.1772, 0.8847], ["Ti", 0.4938, 0.7678, 0.5162], ["Ti", 0.2986, 0.7953, 0.6991], ["O", 0.8746, 0.594, 0.7612], ["Ti", 0.4602, 0.3144, 0.8285], ["Ti", 0.4204, 0.0462, 0.6587], ["O", 0.0418, 0.314, 0.6308], ["O", 0.6203, 0.2499, 0.3431], ["O", 0.464, 0.7722, 0.363], ["O", 0.3984, 0.97, 0.9445], ["Ti", 0.3996, 0.023, 0.1165], ["O", 0.6379, 0.8432, 0.507], ["O", 0.2892, 0.6561, 0.1271], ["O", 0.7289, 0.0406, 0.8888], ["O", 0.3545, 0.6843, 0.5821], ["Ti", 0.8163, 0.4697, 0.1793], ["Ti", 0.7548, 0.8747, 0.8741], ["O", 0.5087, 0.3808, 0.6931], ["Ti", 0.7682, 0.1953, 0.3467], ["O", 0.7427, 0.4768, 0.5855], ["O", 0.686, 0.8621, 0.1818], ["O", 0.1499, 0.4599, 0.2956], ["Ti", 0.7602, 0.653, 0.6565], ["Sc", 0.2028, 0.6123, 0.5105], ["O", 0.868, 0.2576, 0.9664], ["Sc", 0.9174, 0.1609, 0.1047], ["Ti", 0.3893, 0.1294, 0.3722], ["Ti", 0.139, 0.1247, 0.2893], ["Ti", 0.0524, 0.8417, 0.2864], ["O", 0.5095, 0.4143, 0.9476], ["Ti", 0.2176, 0.2768, 0.9949], ["O", 0.2315, 0.1082, 0.4345], ["O", 0.8259, 0.2386, 0.4855], ["Ti", 0.011, 0.8745, 0.9706], ["Ti", 0.5236, 0.3786, 0.3044], ["Ti", 0.7767, 0.8881, 0.4483], ["O", 0.2951, 0.35, 0.8562], ["Ti", 0.933, 0.021, 0.6874], ["O", 0.2315, 0.4827, 0.6352], ["O", 0.0435, 0.7116, 0.8907], ["O", 0.7249, 0.0258, 0.372], ["O", 0.4874, 0.0301, 0.2776], ["O", 0.9555, 0.4423, 0.0995], ["O", 0.5864, 0.6382, 0.6183], ["O", 0.8503, 0.1592, 0.7145], ["O", 0.4086, 0.8888, 0.5912], ["O", 0.3684, 0.7522, 0.8373], ["O", 0.3901, 0.2806, 0.3211], ["O", 0.4065, 0.1456, 0.8035], ["O", 0.0178, 0.5529, 0.558], ["O", 0.008, 0.7949, 0.1386], ["O", 0.0693, 0.2513, 0.3849], ["Ti", 0.2816, 0.5137, 0.1959], ["O", 0.2966, 0.6149, 0.3466], ["O", 0.7929, 0.6339, 0.1994], ["O", 0.7447, 0.4948, 0.0145], ["O", 0.0709, 0.0646, 0.6233], ["O", 0.5256, 0.47, 0.4353], ["O", 0.2738, 0.9703, 0.7335], ["O", 0.5321, 0.6549, 0.024], ["O", 0.5923, 0.8674, 0.9253], ["O", 0.0634, 0.4657, 0.8255], ["O", 0.2151, 0.8516, 0.2913], ["O", 0.4082, 0.8544, 0.1273], ["O", 0.9274, 0.9218, 0.8185], ["O", 0.0311, 0.0095, 0.2937], ["O", 0.1623, 0.9326, 0.946], ["Ti", 0.8266, 0.7802, 0.1626], ["Ti", 0.3348, 0.7517, 0.2591], ["O", 0.2833, 0.08, 0.225], ["O", 0.8628, 0.2924, 0.2418], ["O", 0.9148, 0.4878, 0.3313], ["O", 0.6, 0.2169, 0.8726], ["Ti", 0.7664, 0.21, 0.8504], ["O", 0.6527, 0.4269, 0.2004], ["Ti", 0.031, 0.3663, 0.2638], ["Ti", 0.6436, 0.0115, 0.2114], ["Ti", 0.2501, 0.0498, 0.8799], ["Sc", 0.8889, 0.4439, 0.9187], ["O", 0.3185, 0.157, 0.0224], ["O", 0.2509, 0.2391, 0.6395], ["O", 0.558, 0.0038, 0.7293], ["O", 0.7631, 0.11, 0.1754], ["Ti", 0.1315, 0.1947, 0.5489], ["O", 0.7897, 0.3616, 0.7876], ["O", 0.8643, 0.9468, 0.5655], ["Ti", 0.5773, 0.5025, 0.0588], ["Ti", 0.5819, 0.4797, 0.5842], ["O", 0.8776, 0.8258, 0.3231]]}, "structure_after_r2scan": {"lattice_angstrom": [[11.338, 0.24, 0.062], [0.24, 11.123, 0.099], [0.062, 0.099, 11.098]], "sites_fractional": [["Ti", 0.9495, 0.6181, 0.4263], ["O", 0.742, 0.7822, 0.7366], ["O", 0.8263, 0.7015, 0.5101], ["Ti", 0.0559, 0.606, 0.7618], ["O", 0.0917, 0.2247, 0.1491], ["O", 0.5528, 0.0656, 0.0637], ["O", 0.221, 0.4119, 0.0918], ["Ti", 0.1713, 0.3623, 0.74], ["O", 0.442, 0.4759, 0.1898], ["O", 0.4573, 0.1262, 0.5204], ["O", 0.9424, 0.9889, 0.0358], ["O", 0.1509, 0.7363, 0.6608], ["O", 0.841, 0.7791, 0.9854], ["O", 0.0732, 0.7157, 0.3939], ["Ti", 0.5508, 0.0462, 0.8797], ["Sc", 0.8613, 0.329, 0.6269], ["Ti", 0.4561, 0.7911, 0.9672], ["O", 0.1428, 0.1904, 0.8748], ["Ti", 0.4937, 0.7673, 0.5134], ["Ti", 0.2965, 0.7976, 0.6927], ["O", 0.8869, 0.5841, 0.7552], ["Ti", 0.4583, 0.3151, 0.8373], ["Ti", 0.4194, 0.0466, 0.6562], ["O", 0.0376, 0.3163, 0.6348], ["O", 0.6169, 0.2538, 0.3529], ["O", 0.4631, 0.766, 0.3583], ["O", 0.3997, 0.9701, 0.9412], ["Ti", 0.4025, 0.023, 0.1154], ["O", 0.6341, 0.8437, 0.4966], ["O", 0.282, 0.6591, 0.1296], ["O", 0.7293, 0.0313, 0.8818], ["O", 0.3584, 0.6797, 0.5834], ["Ti", 0.8109, 0.4688, 0.1849], ["Ti", 0.7572, 0.8647, 0.8717], ["O", 0.5021, 0.3937, 0.7041], ["Ti", 0.767, 0.1976, 0.3477], ["O", 0.7398, 0.4741, 0.5904], ["O", 0.6955, 0.8692, 0.1724], ["O", 0.1422, 0.4697, 0.3041], ["Ti", 0.7686, 0.6455, 0.6532], ["Sc", 0.2009, 0.619, 0.5164], ["O", 0.8724, 0.2477, 0.9716], ["Sc", 0.9241, 0.1461, 0.1139], ["Ti", 0.3895, 0.1349, 0.3724], ["Ti", 0.1414, 0.1241, 0.2895], ["Ti", 0.0524, 0.8461, 0.2794], ["O", 0.5102, 0.4019, 0.9635], ["Ti", 0.2087, 0.2796, 0.002], ["O", 0.2348, 0.1062, 0.4364], ["O", 0.828, 0.2331, 0.4866], ["Ti", 0.0165, 0.8666, 0.9612], ["Ti", 0.5189, 0.3857, 0.3175], ["Ti", 0.7751, 0.8857, 0.4454], ["O", 0.2951, 0.3537, 0.8639], ["Ti", 0.9352, 0.0154, 0.6803], ["O", 0.1999, 0.5054, 0.6758], ["O", 0.0596, 0.7006, 0.8827], ["O", 0.7274, 0.0283, 0.368], ["O", 0.4916, 0.0352, 0.2749], ["O", 0.9568, 0.442, 0.1015], ["O", 0.5908, 0.6456, 0.6258], ["O", 0.8538, 0.1557, 0.7184], ["O", 0.4007, 0.8906, 0.58], ["O", 0.3682, 0.7555, 0.8339], ["O", 0.3852, 0.2908, 0.3294], ["O", 0.4089, 0.1477, 0.8005], ["O", 0.0215, 0.5583, 0.5515], ["O", 0.016, 0.7872, 0.1347], ["O", 0.0738, 0.2531, 0.3811], ["Ti", 0.2771, 0.5172, 0.2048], ["O", 0.2955, 0.6151, 0.3508], ["O", 0.7963, 0.6361, 0.2043], ["O", 0.742, 0.4891, 0.0235], ["O", 0.069, 0.0658, 0.6142], ["O", 0.5175, 0.4805, 0.4473], ["O", 0.2745, 0.9775, 0.7309], ["O", 0.5268, 0.6502, 0.0237], ["O", 0.5959, 0.8596, 0.9229], ["O", 0.0564, 0.446, 0.8445], ["O", 0.2138, 0.8605, 0.2909], ["O", 0.4081, 0.8536, 0.1267], ["O", 0.9341, 0.9127, 0.8115], ["O", 0.0249, 0.0201, 0.274], ["O", 0.159, 0.9389, 0.9441], ["Ti", 0.834, 0.7794, 0.1564], ["Ti", 0.3325, 0.7537, 0.2587], ["O", 0.2885, 0.0857, 0.2255], ["O", 0.8671, 0.2913, 0.2437], ["O", 0.9154, 0.4849, 0.3319], ["O", 0.6015, 0.2112, 0.8653], ["Ti", 0.7691, 0.2039, 0.8574], ["O", 0.6513, 0.438, 0.2181], ["Ti", 0.034, 0.3761, 0.2504], ["Ti", 0.646, 0.019, 0.2048], ["Ti", 0.2505, 0.0535, 0.8774], ["Sc", 0.8875, 0.4347, 0.922], ["O", 0.3136, 0.1563, 0.0204], ["O", 0.2492, 0.2488, 0.6344], ["O", 0.5544, 0.9917, 0.7238], ["O", 0.7576, 0.123, 0.1703], ["Ti", 0.1294, 0.2008, 0.5459], ["O", 0.7849, 0.3577, 0.7945], ["O", 0.8615, 0.9439, 0.5622], ["Ti", 0.5738, 0.4993, 0.0671], ["Ti", 0.5794, 0.4876, 0.5946], ["O", 0.8828, 0.8299, 0.3175]]}, "run_times": ["r²SCAN and HSE06 on the channel in our DFT code, 2 runs (3 to 12 atoms): 24 to 45 s each on 16 vCPUs (AMD EPYC, Intel Xeon).", "melt and quench of the film with PET-MAD, 16 runs (136 atoms): 1,655 to 2,268 s each on 4 vCPUs (AMD EPYC).", "relaxation of the sheet on the film with PET-MAD and D3, 16 runs (172 atoms): 374 to 688 s each on 4 vCPUs (AMD EPYC, Intel Xeon).", "r²SCAN+rVV10 relaxation of the stack in our DFT code, 16 runs (172 atoms): 77 to 213 s each on 16 vCPUs (AMD EPYC, Intel Xeon).", "melt, quench and vibrations of the glass with PET-MAD, on its energy's gradient, 6 runs (106 atoms): 3,785 to 3,989 s each on 4 vCPUs (AMD EPYC).", "r²SCAN relaxation of the glass in our DFT code, 6 runs (106 atoms): 157 to 917 s each on 16 vCPUs (AMD EPYC, Intel Xeon).", "levels of the glass in our DFT code, once with HSE06 and twice with dielectric-dependent PBE0, 6 runs (106 atoms): 268 to 999 s each on 16 vCPUs (AMD EPYC, Intel Xeon)."]}